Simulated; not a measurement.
{"formula": "YRuF6", "space_group": "R-3", "property": "Bader charges", "method": {"name": "r²SCAN, with Bader's analysis of the density", "program": "our DFT code", "known_error": "In our tests on over 100 crystals, our DFT code's and VASP's mean charges of an element differed by 0.01 e in the median, and by about 0.3 e at most, in perchlorates, where our DFT code's match a calculation with all the electrons."}, "notes": ["A Bader charge is not an oxidation state: in a salt it's usually smaller, and in an alloy it also counts how the atoms share the space.", "Our own script averages the atoms' charges, and gives any maximum of the density on a bond between two like atoms of a non-metal or metalloid to those atoms.", "The remaining notes are on the crystal's structure and ground state.", "r²SCAN can choose the wrong magnetic order, or give one to a crystal that really has none."], "caution": "The crystal's structure or ground state is in some doubt; see the notes after the results.", "values": {"mean_charges_e": {"Y": 2.43, "Ru": 1.87, "F": -0.72}, "mean_basin_volumes_Å3": {"Y": 12.6, "Ru": 12.3, "F": 16.0}}, "structure": {"cell": {"a": 5.408, "c": 14.527}, "sites": [["Y", "3a", 0, 0, 0], ["Ru", "3b", 0, 0, 0.5], ["F", "18f", -0.0511, 0.3002, 0.9133]], "relaxed_in": "r²SCAN", "starting_structure": "a calculated one from the Open Quantum Materials Database"}, "ground_state": {"method": "r²SCAN", "program": "our DFT code", "energy_above_hull_meV_per_atom": 81, "magnetic_order": "ferromagnetic", "kind_of_order_is_decided_in_this_method": false}, "notes_on_the_results": {"notes": ["The remaining notes are on the crystal's structure and ground state.", "The magnetic order is undecided, since the lowest states are too close to rank with confidence.", "The gap depends on the order: in r²SCAN and on the same k-points, another state, with opposed spins and no net moment, has a gap that is 0.09 eV wider.", "Without a U, the gap in r²SCAN of a compound with moments on an open d shell can be several times too narrow.", "The ground state leaves out spin–orbit coupling, which is strong on Ru, and can change or remove the moments, and with them the order and any gap."]}, "run_times": {"this_property": ["Our DFT code, r²SCAN single point with Bader charges (8 atoms, 400 k-points, spin-polarised): 20 s on 4 vCPUs (AMD EPYC)."]}}